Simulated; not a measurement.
{"formula": "Cs3Tm(PO4)2", "space_group": "P-3m1", "property": "relaxed structure and formation energy", "method": {"name": "r²SCAN", "program": "our DFT code", "known_error": "On compounds of trivalent lanthanides with 4f in the core in our tests, it missed measured volumes by 1.5% and five formation enthalpies by 0.1 eV per atom on average. Its competing phases and elements may have used any of our builds. Put on one zero, their energies agreed within 0.13 meV per atom in nine of ten, but about one magnetic run in fifty ended in another state."}, "notes": ["A learned potential took the relaxation's first steps, and DFT finished it. No distortion of lower symmetry was looked for, except any that an order of spins or orbitals brings, so the crystal may be unstable against one.", "The hull is built from a list of measured and predicted phases of these elements, in the same method. Most of those were relaxed by a learned potential and then loosely by DFT, which in a few left the potential's cell as it was.", "A label such as Cs1 counts that element's sites, in the structure's order.", "The formation energy is relative to bcc Cs, hcp Tm (taken without spin, though weak 5d moments would lower that metal by about 25 meV per atom in r²SCAN with 4f frozen), black P (measured enthalpies usually start from red P or else from white P, which lies higher) and O₂ molecules.", "Our list of phases has no other structure of this formula, so none was compared.", "Tm is calculated as trivalent, with its 4f electrons held in the core, so their moment and levels are left out. Its PAW file is pslibrary's, regenerated with an added f projector that was set by agreement with VASP.", "Holding 4f in the core leaves false steps in formation energy from one lanthanide to the next. In our tests against measurement, and relative to La₂O₃, the sesquioxides in plain r²SCAN are bound too weakly by 0.4 eV for each Pr, 0.25 for Nd and 0.1 for Sm, and too strongly by up to 0.1 for Tb to Er and 0.2 for Tm. Gd's and Lu's, with 4f in the valence, are 0.15 and 0.2 too weak on that scale. The steps are smaller in alloys. The energy above the hull mostly cancels these steps. A frozen 4f shell overstates the lanthanides' contraction. In our r²SCAN tests against measured cells, insulators' volumes were typically 2% too large with Pr or Nd and 1 to 2% too small with Dy to Tm, against 0.5% too large with Y, La or Lu. Tm's empty 4f level may really lie below the conduction band, and narrow the gap.", "The gap in r²SCAN is usually too narrow, unless a real 4f level lies inside it."], "values": {"formation_energy_eV_per_atom": -2.806, "energy_above_hull_meV_per_atom": 0, "band_gap_eV": 5.71, "gap_is_direct": false, "least_direct_gap_eV": 5.87, "density_g_per_cm3": 5.17, "volume_Å3_per_atom": 17.37, "magnetic_order_without_4f_moments": "none", "dimensions_of_bonding": 3, "is_polar": false, "nearest_neighbours_Å": {"P–O": 1.53, "Tm–O": 2.22, "Cs–O": 2.96}, "neighbours": {"Cs1": "12 O (6 at 3.46 and 6 at 3.56 Å)", "Cs2": "10 O (1 at 2.96, 6 at 3.07 and 3 at 3.44 Å) [3 more O at 3.85 Å]", "Tm": "6 O at 2.22 Å [TmO₆ octahedron]", "P": "4 O (1 at 1.53 and 3 at 1.55 Å)", "O1": "1 P at 1.53 Å and 7 Cs (1 at 2.96, 3 at 3.44 and 3 at 3.46 Å)", "O2": "1 P at 1.55 Å, 1 Tm at 2.22 Å and 3 Cs (2 at 3.07 and 1 at 3.56 Å)"}, "shortest_distances_of_other_pairs_Å": {"Cs–P": 3.36, "Cs–Cs": 3.84}, "lowest_mixture_of_other_formulas": [{"formula": "Cs3PO4", "space_group": "Pnma", "share_of_atoms": 0.571, "formation_energy_eV_per_atom": -2.348, "structure_is_from": "the Materials Project"}, {"formula": "TmPO4", "space_group": "I4_1/amd", "share_of_atoms": 0.429, "formation_energy_eV_per_atom": -3.347, "structure_is_from": "the Materials Project"}], "energy_above_that_mixture_meV_per_atom": -30}, "structure": {"cell": {"a": 5.724, "c": 8.569}, "sites": [["Cs", "1a", 0, 0, 0], ["Cs", "2d", "1/3", "2/3", 0.2279], ["Tm", "1b", 0, 0, 0.5], ["P", "2d", "1/3", "2/3", 0.704], ["O", "2d", "1/3", "2/3", 0.8822], ["O", "6i", 0.1856, 0.8144, 0.6439]], "relaxed_in": "r²SCAN", "before_relaxation": {"source": "a guess, made by putting other elements into another crystal's structure, and relaxing or resizing it with learned potentials", "space_group": "P-3m1", "cell": {"a": 5.722, "c": 8.657}, "sites": [["Cs", "1a", 0, 0, 0], ["Cs", "2d", "1/3", "2/3", 0.2267], ["Tm", "1b", 0, 0, 0.5], ["P", "2d", "1/3", "2/3", 0.7034], ["O", "2d", "1/3", "2/3", 0.8807], ["O", "6i", 0.1851, 0.8149, 0.6443]]}}, "notes_on_the_results": {"notes": ["Through its 6 O, Tm shares corners with 6 P. Through its 4 O, P shares corners with 3 Tm. That count leaves out Cs.", "The relaxed crystal is itself among the listed phases, one built by analogy with a form of Rb₃LuP₂O₈.", "No moments survive from a start with parallel spins.", "The band gap is indirect, from A to Γ. The least direct gap lies at a point near k = (0, 0, 0.07). Here k is in the reciprocal axes of the conventional cell."]}, "run_times": {"relaxation_and_ground_state": ["The learned potential PET-OMat, first guess at the structure, which DFT may not use (14 atoms): 12 s on 4 vCPUs (AMD EPYC).", "Our DFT code, r²SCAN single point, 2 runs (14 atoms): 16 s (240 k-points) and 27 s (48 k-points, spin-polarised) on 4 vCPUs (Intel Xeon).", "Our DFT code, r²SCAN relaxation (14 atoms, 48 k-points, 5 steps): 17 s on 4 vCPUs (Intel Xeon).", "Our DFT code, r²SCAN single point with band energies (14 atoms, 48 k-points, bands at 63 k-points): 5 s on 16 vCPUs (Intel Xeon).", "Our DFT code, r²SCAN single point with band energies, 2 runs (14 atoms, 48 k-points): 12 s (bands at 23 k-points) and 12 s (bands at 9 k-points) on 4 vCPUs (Intel Xeon).", "Together these used 7.7 vCPU-minutes."]}}